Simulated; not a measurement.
{"material": "Fd-3m PrPt₂(100) on Pm-3m ScAl₃(100)", "family": "joints between two conductors", "design": {"substrate": "ScAl3", "film": "PrPt2", "fit": 1}, "method": "One abrupt interface between two stoichiometric slabs in vacuum, at 0 K, with the film strained to the substrate. Indices are on the axes of each space group's standard setting. Each crystal was relaxed beforehand in r²SCAN+rVV10 in VASP. The learned potential PET-MAD ranked its faces and endings, and with D3 chose the arrangement, and but for magnetic metals and some other magnets set the film's thinning and inner displacements and each slab's far face, which DFT holds as they are. r²SCAN+rVV10 in our DFT code (PAW, 480 eV, dipole correction) relaxed up to 6 Å on each side of the interface, and the same atoms of each slab alone, for up to three pairs of endings. The values are those of the pair with the highest work of separation less the cost of its two cuts, which is the potential's less what the bare slabs gain in DFT.", "check_against_measurements": {"summary": "The works were compared with published values for 30 pairs. The 6 pairs of solid elements, whose values rest on estimated surface energies, were 0.27 J/m² off (root mean square), but the 24 of a metal on a carbide, nitride or boride, mostly measured as liquid drops and then raised by 28% (the median by which the solid metals' calculated surface energies exceed their liquids' measured surface tensions), were 1.3 J/m² too high on average, and their differences hardly beat predicting none (1.15 against 1.26 J/m²). The work functions of 41 faces, nearly all of elements, were 0.31 eV off, and 0.11 eV too low on average. Works between other compounds, and the distance, are unchecked. About a fifth of the library was added after this comparison: most of its magnets, ordered alloys and semimetals, every crystal of over 24 atoms, and those with Pr, Nd or a noble gas.", "properties": {"work of separation": {"bar": "missed, with an error in a change of 1.18 J/m², against a bar of 0.45 and 1.44 for predicting no change", "least_change_taken_as_resolved": "1.45 J/m²"}, "contact potential": {"bar": "missed, with an error in a change of 0.41 eV, against a bar of 0.30 and 0.82 for predicting no change", "least_change_taken_as_resolved": "0.45 eV"}}}, "warnings": ["The 4f electrons of Pr are held in the core, as for a trivalent atom, by pslibrary's PAW files with an added f projector that was set by agreement with VASP.", "Nothing tests how far the two crystals would react in time, or whether this interface could be grown. Other faces, endings or oxygen contents can give very different values."], "caution": "Some of these results are doubtful; see the notes after them.", "substrate": {"formula": "ScAl3", "space_group": "Pm-3m", "lattice_lengths_A": [4.079, 4.079, 4.079], "face": "(100)", "cells_in_the_ending": 1, "outer_planes_before_relaxing": "Al₂, ScAl at 2.0 Å", "on_the_relaxed_bare_face": "each element's outermost atom lies at a depth of 0.0 Å for Al and 2.1 Å for Sc", "bare_work_function_eV": 4.43}, "film": {"formula": "PrPt2", "space_group": "Fd-3m", "lattice_lengths_A": [7.769, 7.769, 7.769], "face": "(100)", "cells_in_the_ending": 1, "outer_planes_before_relaxing": "Pt₂, Pr at 1.0 Å, Pt₂ at 1.9 Å, Pr at 2.9 Å", "on_the_relaxed_bare_face": "each element's outermost atom lies at a depth of 0.0 Å for Pt and 0.5 Å for Pr", "note": "The lattice lengths are the unstrained crystal's, and the bare levels the strained film's.", "bare_work_function_eV": 4.27}, "fit": "5 cells of PrPt₂(100) on 9 of ScAl₃(100), with [031] along [010], in 149.8 Å² and 198 atoms; the film is strained by −0.4% and −0.4% in the plane and +0.6% along its normal", "values": {"work_of_separation_J_per_m2": 3.29, "shortest_distance_across_A": 2.43, "contact_potential_eV": -0.16}, "standard_errors": {}, "definitions": {"work_of_separation_J_per_m2": "The energy to part the interface into two relaxed slabs, with the film still strained.", "shortest_distance_across_A": "The shortest distance between an atom of the substrate and one of the film.", "contact_potential_eV": "The film's work function less the substrate's, on the bare faces that join."}, "search": ["the learned potential PET-MAD, with D3's dispersion, relaxed 48 placings of 6 pairs of endings, and has a work of separation of 3.40 J/m² for this one", "ScAl₃ ends, before relaxing and in one cell of its face, in Al₂, ScAl at 2.0 Å", "PrPt₂ ends, before relaxing and in one cell of its face, in Pt₂, Pr at 1.0 Å, Pt₂ at 1.9 Å, Pr at 2.9 Å", "the potential has no spin, and was given La in place of Pr"], "other_endings": ["in the same DFT with ScAl₃ ending in ScAl, Al₂ at 2.0 Å, which ranks 0.51 J/m² behind: contact potential +0.49 eV and work of separation 2.77 J/m², with a bare work function of 3.78 eV for ScAl₃ and Pt–Al nearest across (its joined cell's furthest atom, of Al, moved 0.49 Å)", "in the same DFT with PrPt₂ ending in Pt, Pr at 1.0 Å, Pt₂ at 1.9 Å, Pr at 2.9 Å (the cut goes through a plane of Pt₂, and leaves it partly filled, with Pt), which ranks 0.55 J/m² behind: contact potential −1.01 eV and work of separation 2.80 J/m², with a bare work function of 3.42 eV for PrPt₂ and Pt–Al nearest across (its joined cell's furthest atom, of Pt, moved 2.49 Å; less sure, for a rearranged joined cell, a rearranged bare slab and the start of a reaction or of mixing)"], "bonding": "shortest distance across 2.43 Å (Pt–Al, the film's atom first); contacts within 1.17 times their covalent radii and 0.7 Å of both atoms' shortest: Pt–Al 24.0 per nm² at 2.43–3.00 Å, Pr–Al 4.7 per nm² at 2.96–3.21 Å", "structure": {"cell_A": [[12.238, 0.0, 0.0], [0.0, 12.238, 0.0], [0.0, 0.0, 38.4]], "symbols": "Sc Al Al Al Sc Al Al Al Sc Al Al Al Sc Al Al Al Sc Al Al Al Sc Al Al Al Sc Al Al Al Sc Al Al Al Sc Al Al Al Sc Al Al Al Sc Al Al Al Sc Al Al Al Sc Al Al Al Sc Al Al Al Sc Al Al Al Sc Al Al Al Sc Al Al Al Sc Al Al Al Sc Al Al Al Sc Al Al Al Sc Al Al Al Sc Al Al Al Sc Al Al Al Sc Al Al Al Sc Al Al Al Sc Al Al Al Sc Al Al Al Pr Pt Pt Pr Pt Pt Pr Pt Pt Pr Pt Pt Pr Pt Pt Pr Pt Pt Pr Pt Pt Pr Pt Pt Pr Pt Pt Pr Pt Pt Pr Pt Pt Pr Pt Pt Pr Pt Pt Pr Pt Pt Pr Pt Pt Pr Pt Pt Pr Pt Pt Pr Pt Pt Pr Pt Pt Pr Pt Pt Pr Pt Pt Pr Pt Pt Pr Pt Pt Pr Pt Pt Pr Pt Pt Pr Pt Pt Pr Pt Pt Pr Pt Pt Pr Pt Pt Pr Pt Pt", "substrate_atoms": 108, "positions_from_the_learned_potential_A": [[12.24, 0.0, 7.72], [2.04, 2.04, 7.7], [0.0, 2.04, 9.73], [2.04, 0.01, 9.73], [12.24, 0.0, 11.8], [2.04, 2.04, 11.8], [12.22, 2.03, 13.85], [2.04, 0.01, 13.84], [12.23, 12.24, 15.89], [2.04, 2.03, 15.87], [0.27, 2.04, 18.07], [2.07, 11.97, 17.92], [12.24, 4.08, 7.72], [2.04, 6.12, 7.7], [0.0, 6.12, 9.73], [2.04, 4.09, 9.73], [12.24, 4.08, 11.8], [2.04, 6.12, 11.8], [12.23, 6.1, 13.82], [2.04, 4.07, 13.83], [0.05, 4.07, 15.87], [2.04, 6.15, 15.82], [0.05, 6.28, 18.08], [2.02, 4.33, 17.9], [12.24, 8.16, 7.72], [2.04, 10.2, 7.7], [0.0, 10.2, 9.73], [2.04, 8.17, 9.73], [12.24, 8.16, 11.8], [2.04, 10.2, 11.8], [12.23, 10.22, 13.83], [2.04, 8.16, 13.8], [12.21, 8.16, 15.78], [2.03, 10.18, 15.84], [12.23, 10.06, 17.94], [2.02, 8.16, 17.79], [4.08, 0.0, 7.72], [6.12, 2.04, 7.7], [4.08, 2.04, 9.73], [6.12, 0.01, 9.73], [4.08, 0.0, 11.8], [6.12, 2.04, 11.8], [4.09, 2.03, 13.84], [6.12, 0.02, 13.86], [4.04, 12.23, 15.89], [6.07, 2.03, 15.92], [3.81, 2.07, 18.05], [5.91, 0.05, 18.16], [4.08, 4.08, 7.72], [6.12, 6.12, 7.7], [4.08, 6.12, 9.73], [6.12, 4.09, 9.73], [4.08, 4.08, 11.8], [6.12, 6.12, 11.8], [4.08, 6.11, 13.81], [6.12, 4.07, 13.84], [4.06, 4.09, 15.84], [6.13, 6.11, 15.86], [4.06, 6.27, 17.88], [6.07, 4.17, 18.03], [4.08, 8.16, 7.72], [6.12, 10.2, 7.7], [4.08, 10.2, 9.73], [6.12, 8.17, 9.73], [4.08, 8.16, 11.8], [6.12, 10.2, 11.8], [4.09, 10.22, 13.83], [6.14, 8.17, 13.82], [4.1, 8.17, 15.78], [6.12, 10.23, 15.94], [4.02, 9.99, 18.17], [6.14, 8.23, 17.81], [8.16, 0.0, 7.72], [10.2, 2.04, 7.7], [8.16, 2.04, 9.73], [10.2, 0.01, 9.73], [8.16, 0.0, 11.8], [10.2, 2.04, 11.8], [8.16, 2.03, 13.86], [10.19, 0.01, 13.86], [8.17, 0.0, 15.92], [10.24, 2.04, 15.96], [8.02, 2.07, 17.86], [10.29, 0.07, 18.2], [8.16, 4.08, 7.72], [10.2, 6.12, 7.7], [8.16, 6.12, 9.73], [10.2, 4.09, 9.73], [8.16, 4.08, 11.8], [10.2, 6.12, 11.8], [8.16, 6.1, 13.84], [10.2, 4.06, 13.86], [8.16, 4.05, 15.91], [10.21, 6.09, 15.95], [8.1, 6.02, 17.99], [10.4, 3.96, 18.11], [8.16, 8.16, 7.72], [10.2, 10.2, 7.7], [8.16, 10.2, 9.73], [10.2, 8.17, 9.73], [8.16, 8.16, 11.8], [10.2, 10.2, 11.8], [8.15, 10.22, 13.84], [10.19, 8.16, 13.82], [8.17, 8.17, 15.81], [10.19, 10.22, 15.91], [8.26, 10.21, 18.1], [10.21, 8.11, 17.86], [10.3, 3.97, 30.7], [8.11, 5.17, 29.6], [10.66, 6.44, 29.62], [0.84, 4.55, 28.66], [9.96, 4.68, 27.6], [11.17, 2.26, 27.79], [11.85, 7.02, 26.65], [11.85, 3.97, 25.71], [9.4, 2.75, 25.71], [9.32, 5.9, 24.65], [1.46, 3.33, 23.68], [0.3, 5.82, 23.74], [10.61, 3.27, 22.86], [7.99, 6.01, 21.63], [10.64, 6.3, 21.99], [0.51, 4.35, 20.6], [10.18, 6.1, 19.42], [10.8, 2.11, 19.86], [0.51, 11.31, 30.7], [10.56, 0.28, 29.6], [0.87, 1.55, 29.62], [3.29, 11.89, 28.66], [0.17, 12.03, 27.6], [1.38, 9.6, 27.79], [2.06, 2.13, 26.65], [2.06, 11.32, 25.71], [11.85, 10.1, 25.71], [11.91, 0.85, 24.68], [3.82, 10.69, 23.82], [2.71, 0.9, 23.67], [0.89, 10.78, 22.57], [10.66, 0.2, 21.78], [0.84, 1.49, 21.7], [3.56, 12.06, 20.66], [0.19, 12.06, 19.49], [1.82, 9.69, 19.72], [5.41, 1.52, 30.7], [3.21, 2.72, 29.6], [5.77, 4.0, 29.62], [8.18, 2.1, 28.66], [5.06, 2.24, 27.6], [6.27, 12.05, 27.79], [6.95, 4.58, 26.65], [6.95, 1.53, 25.71], [4.5, 0.3, 25.71], [4.55, 3.27, 24.57], [8.86, 0.91, 23.76], [7.63, 3.44, 23.63], [6.29, 1.09, 22.29], [3.39, 2.7, 21.7], [5.67, 4.2, 21.71], [8.3, 3.62, 20.4], [5.77, 2.14, 19.62], [8.12, 0.16, 19.34], [7.85, 8.86, 30.7], [5.66, 10.07, 29.6], [8.22, 11.34, 29.62], [10.63, 9.44, 28.66], [7.51, 9.58, 27.6], [8.72, 7.15, 27.79], [9.4, 11.92, 26.65], [9.4, 8.87, 25.71], [6.95, 7.65, 25.71], [6.87, 10.88, 24.74], [11.26, 8.27, 23.77], [10.04, 10.69, 23.76], [8.04, 8.49, 22.77], [5.69, 10.24, 22.04], [8.23, 11.23, 21.79], [10.68, 9.47, 20.71], [6.13, 10.16, 19.47], [8.15, 8.07, 19.37], [2.96, 6.41, 30.7], [0.77, 7.62, 29.6], [3.32, 8.89, 29.62], [5.73, 6.99, 28.66], [2.62, 7.13, 27.6], [3.83, 4.71, 27.79], [4.51, 9.47, 26.65], [4.5, 6.42, 25.71], [2.06, 5.2, 25.71], [2.02, 8.28, 24.65], [6.29, 5.83, 23.78], [5.06, 8.24, 23.79], [3.15, 5.7, 22.61], [0.78, 7.72, 21.74], [3.26, 8.84, 21.85], [5.4, 7.21, 20.65], [2.25, 6.62, 19.71], [3.96, 4.28, 19.43]], "relaxed_positions_A": [[12.24, 0.0, 7.72], [2.04, 2.04, 7.7], [0.0, 2.04, 9.73], [2.04, 0.01, 9.73], [12.24, 0.0, 11.8], [2.04, 2.04, 11.8], [12.22, 2.03, 13.86], [2.03, 0.01, 13.85], [12.21, 12.23, 15.92], [2.04, 2.04, 15.91], [0.26, 2.04, 18.06], [2.06, 12.0, 17.93], [12.24, 4.08, 7.72], [2.04, 6.12, 7.7], [0.0, 6.12, 9.73], [2.04, 4.09, 9.73], [12.24, 4.08, 11.8], [2.04, 6.12, 11.8], [12.23, 6.11, 13.84], [2.04, 4.07, 13.84], [0.03, 4.07, 15.87], [2.03, 6.14, 15.86], [0.03, 6.22, 18.02], [2.04, 4.26, 17.87], [12.24, 8.16, 7.72], [2.04, 10.2, 7.7], [0.0, 10.2, 9.73], [2.04, 8.17, 9.73], [12.24, 8.16, 11.8], [2.04, 10.2, 11.8], [12.22, 10.22, 13.84], [2.03, 8.16, 13.82], [12.2, 8.16, 15.81], [2.03, 10.17, 15.88], [12.21, 10.08, 17.98], [1.99, 8.15, 17.82], [4.08, 0.0, 7.72], [6.12, 2.04, 7.7], [4.08, 2.04, 9.73], [6.12, 0.01, 9.73], [4.08, 0.0, 11.8], [6.12, 2.04, 11.8], [4.08, 2.04, 13.85], [6.12, 0.0, 13.87], [4.04, 12.23, 15.9], [6.06, 2.03, 15.94], [3.84, 2.07, 18.04], [5.86, 0.1, 18.18], [4.08, 4.08, 7.72], [6.12, 6.12, 7.7], [4.08, 6.12, 9.73], [6.12, 4.09, 9.73], [4.08, 4.08, 11.8], [6.12, 6.12, 11.8], [4.08, 6.11, 13.83], [6.12, 4.07, 13.86], [4.08, 4.1, 15.87], [6.13, 6.11, 15.94], [4.06, 6.27, 17.93], [6.06, 4.07, 18.08], [4.08, 8.16, 7.72], [6.12, 10.2, 7.7], [4.08, 10.2, 9.73], [6.12, 8.17, 9.73], [4.08, 8.16, 11.8], [6.12, 10.2, 11.8], [4.08, 10.21, 13.85], [6.14, 8.16, 13.84], [4.09, 8.15, 15.8], [6.09, 10.21, 16.04], [3.98, 10.0, 18.13], [6.12, 8.17, 17.85], [8.16, 0.0, 7.72], [10.2, 2.04, 7.7], [8.16, 2.04, 9.73], [10.2, 0.01, 9.73], [8.16, 0.0, 11.8], [10.2, 2.04, 11.8], [8.16, 2.03, 13.87], [10.19, -0.0, 13.87], [8.15, -0.03, 15.94], [10.22, 2.04, 16.0], [8.03, 2.03, 17.79], [10.24, 0.16, 18.28], [8.16, 4.08, 7.72], [10.2, 6.12, 7.7], [8.16, 6.12, 9.73], [10.2, 4.09, 9.73], [8.16, 4.08, 11.8], [10.2, 6.12, 11.8], [8.16, 6.11, 13.86], [10.19, 4.07, 13.87], [8.14, 4.07, 15.94], [10.2, 6.08, 16.02], [8.07, 6.01, 18.08], [10.4, 3.92, 18.15], [8.16, 8.16, 7.72], [10.2, 10.2, 7.7], [8.16, 10.2, 9.73], [10.2, 8.17, 9.73], [8.16, 8.16, 11.8], [10.2, 10.2, 11.8], [8.15, 10.2, 13.87], [10.18, 8.16, 13.84], [8.17, 8.16, 15.88], [10.19, 10.2, 15.99], [8.3, 10.21, 18.14], [10.23, 8.09, 17.93], [10.35, 4.01, 30.64], [8.16, 5.22, 29.54], [10.71, 6.49, 29.56], [0.89, 4.59, 28.6], [10.01, 4.73, 27.54], [11.22, 2.31, 27.73], [11.9, 7.07, 26.59], [11.9, 4.02, 25.65], [9.45, 2.8, 25.65], [9.39, 5.94, 24.66], [1.5, 3.39, 23.65], [0.33, 5.88, 23.71], [10.65, 3.42, 22.84], [8.13, 5.78, 21.72], [10.69, 6.46, 21.95], [0.62, 4.48, 20.61], [10.19, 6.03, 19.45], [10.97, 2.19, 19.98], [0.56, 11.36, 30.64], [10.61, 0.32, 29.54], [0.92, 1.6, 29.56], [3.34, 11.94, 28.6], [0.22, 12.07, 27.54], [1.43, 9.65, 27.73], [2.11, 2.18, 26.59], [2.11, 11.37, 25.65], [11.9, 10.14, 25.65], [11.93, 0.95, 24.62], [3.89, 10.74, 23.74], [2.76, 0.95, 23.66], [0.9, 10.82, 22.62], [10.71, 0.25, 21.8], [0.89, 1.53, 21.73], [3.53, 12.01, 20.67], [0.19, 12.08, 19.51], [1.75, 9.67, 19.78], [5.46, 1.57, 30.64], [3.26, 2.77, 29.54], [5.82, 4.04, 29.56], [8.23, 2.15, 28.6], [5.11, 2.28, 27.54], [6.32, 12.1, 27.73], [7.0, 4.62, 26.59], [7.0, 1.57, 25.65], [4.55, 0.35, 25.65], [4.56, 3.37, 24.58], [8.9, 0.97, 23.71], [7.66, 3.48, 23.61], [6.11, 1.03, 22.51], [3.4, 2.73, 21.71], [5.69, 4.17, 21.74], [8.26, 3.32, 20.45], [5.56, 2.09, 19.83], [8.02, 0.17, 19.36], [7.9, 8.91, 30.64], [5.71, 10.11, 29.54], [8.27, 11.39, 29.56], [10.68, 9.49, 28.6], [7.56, 9.63, 27.54], [8.77, 7.2, 27.73], [9.45, 11.97, 26.59], [9.45, 8.92, 25.65], [7.0, 7.7, 25.65], [6.95, 10.85, 24.71], [11.29, 8.33, 23.76], [10.04, 10.73, 23.75], [8.12, 8.46, 22.75], [5.78, 10.19, 21.97], [8.25, 11.33, 21.79], [10.68, 9.54, 20.75], [6.1, 10.15, 19.4], [8.16, 8.08, 19.44], [3.01, 6.46, 30.64], [0.82, 7.67, 29.54], [3.37, 8.94, 29.56], [5.78, 7.04, 28.6], [2.67, 7.18, 27.54], [3.88, 4.75, 27.73], [4.56, 9.52, 26.59], [4.55, 6.47, 25.65], [2.11, 5.25, 25.65], [2.08, 8.35, 24.63], [6.33, 5.86, 23.75], [5.12, 8.29, 23.76], [3.22, 5.77, 22.68], [0.83, 7.81, 21.78], [3.33, 8.85, 21.8], [5.53, 7.1, 20.7], [2.44, 6.8, 19.86], [3.93, 4.31, 19.46]], "largest_force_eV_per_A": 0.07}, "notes_on_the_results": {"warnings": ["The joined cell has rearranged, moving an atom of Pt in PrPt₂ by 1.7 Å, and another search could end elsewhere."]}, "run_times": ["structure search with the learned potential PET-MAD and D3 (198 atoms): 470 s on 16 vCPUs (Intel Xeon).", "r²SCAN+rVV10 relaxation of a slab in our DFT code, 7 runs (90 to 198 atoms): 53 to 1,018 s each on 16 vCPUs (AMD EPYC, Intel Xeon).", "r²SCAN+rVV10 single point of a slab in our DFT code, 3 runs (198 atoms): 278 to 724 s each on 60 vCPUs (AMD EPYC, Intel Xeon).", "r²SCAN+rVV10 single point of a slab in our DFT code, 4 runs (90 to 108 atoms): 96 to 468 s each on 16 vCPUs (AMD EPYC, Intel Xeon)."]}